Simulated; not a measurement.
{"formula": "ErPO4", "space_group": "I4_1/amd", "property": "point defect", "of": {"defect": "Mn on Er's site"}, "method": {"name": "HSE06 supercell at one k-point, with the atoms held where r²SCAN left them after a search in PBEsol, and corrected for its size", "program": "VASP 6.6.1, with our DFT code for the band gap and the permittivities, and pydefect 0.10.1 for the correction", "known_error": "Twelve levels of V to Ni in five semiconductors, none an oxide or halide, lay 0.2 eV too near the valence band on average and up to 0.75."}, "notes": ["Charges from +4 to −4 were calculated, in a supercell of 72 atoms whose images lie 9.7 Å apart. There, at one mean-value k-point, away from Γ, VASP relaxed 58 defect structures with PBEsol, and then, with r²SCAN, the best at each charge that the defect held. A relaxation stops, often at its first step in the second functional, once it is predicted to gain under 4 meV more in the first or 8 meV in the second, and that gain is counted. One that runs out of steps may have up to 50 meV left. The size correction (after Kumagai and Oba) uses a static permittivity of 8.0 to 9.2 by axis.", "Only the nearest neighbours are listed, so longer bonds may be left out.", "The remaining notes are on the crystal's structure and ground state.", "Er is calculated as trivalent, with its 4f electrons held in the core, so their moment and levels are left out. Its PAW file is pslibrary's, regenerated with an added f projector that was set by agreement with VASP.", "The gap in r²SCAN is usually too narrow, but the 4f levels that are left out, above all Pr's and Tb's, can really lie inside a wide gap, and make the real one narrower still."], "caution": "Some of these results are doubtful; see the notes after them.", "values": {"host_band_gap_eV": 8.09, "stable_charges": [1, 0, -1, -3], "transition_levels": [{"charges": "+1/0", "above_valence_band_eV": 0.11, "below_conduction_band_eV": 7.97}, {"charges": "0/-1", "above_valence_band_eV": 1.33, "below_conduction_band_eV": 6.75}, {"charges": "-1/-3", "above_valence_band_eV": 7.88, "below_conduction_band_eV": 0.21}]}, "structure": {"origin_choice": 2, "cell": {"a": 6.835, "c": 5.971}, "sites": [["Er", "4a", 0, 0.75, 0.125], ["P", "4b", 0, 0.25, 0.375], ["O", "16h", 0, 0.0741, 0.2138]], "relaxed_in": "r²SCAN", "starting_structure": "a measured one from the Crystallography Open Database"}, "ground_state": {"method": "r²SCAN", "program": "our DFT code", "energy_above_hull_meV_per_atom": 0, "magnetic_order_without_4f_moments": "none"}, "notes_on_the_results": {"notes": ["VASP then ran HSE06 on eight of the defect's structures and on the perfect cell, with the atoms held. Those are the states that were stable in r²SCAN or might become so, with any other spin that lay lowest in PBEsol but that neither of the two could hold, and the hybrid hasn't tested any other charge. The valence-band top is the perfect cell's highest level, moved by r²SCAN's step from its k-point to the true top, and the gap of 8.1 eV is HSE06's by our DFT code. The 4f electrons of Er are held in the core, so any band edge, level or trapping that they would bring is left out.", "As the Fermi level rises through the gap, the defect's charge goes from +1 to 0, then −1, then −3. (+1/0) lies 0.11 eV above the valence-band top and 7.97 eV below the conduction-band bottom. (0/−1) lies 1.33 eV above the valence-band top and 6.75 eV below the conduction-band bottom. (−1/−3) lies 7.88 eV above the valence-band top and 0.21 eV below the conduction-band bottom. It takes more than one electron at once (negative U), and there the charge −2 lies 0.76 eV higher.", "Counting from the valence-band top, the study from r²SCAN's energies, in the same gap, has (+1/0) at 0.80 eV; (0/−1) at 1.80 eV; (−1/−3) at 7.81 eV; (−3/−4) at 7.91 eV.", "At a charge of +1, with three unpaired electrons and 86% of the atoms' spin on one Mn, it has 5 O at 1.90 to 2.06 Å, where Er had 8 O at 2.28 to 2.35 Å (of which 3 O are now 2.53 to 2.82 Å away), and lies 0.4 Å off the site. At a charge of 0, with four unpaired electrons and 94% of the atoms' spin on one Mn, it has 6 O at 2.00 to 2.47 Å, where Er had 8 O at 2.28 to 2.35 Å (of which 2 O are now 2.58 to 2.61 Å away), and lies 0.3 Å off the site. At a charge of −1, with five unpaired electrons and 97% of the atoms' spin on one Mn, it has 8 O at 2.26 to 2.39 Å, where Er had 8 O at 2.28 to 2.35 Å. At a charge of −3, with five unpaired electrons and 96% of the atoms' spin on one Mn, it has 7 O at 2.22 to 2.70 Å and 1 P at 2.53 Å, where Er had 8 O at 2.28 to 2.35 Å (of which 1 O is now 3.48 Å away), and lies 0.3 Å off the site, and one O atom has moved 1.3 Å away from the defect's site.", "In HSE06 some of the charge is in a band at a charge of +4, so that state is left out.", "At a charge of +2, HSE06 leaves a force of 1.3 eV/Å, net of any in the perfect cell, on an atom of a localised state that misses being stable by 0.19 eV, so that state might gain up to some tenths of an eV by relaxing.", "Where Mn has a partly filled d or f shell, its levels are less sure, since its structures and spins come from semilocal functionals, and a hybrid too can misplace such a shell. That near the conduction-band bottom, and at so high a charge, (−1/−3) may not lie in the gap at all, given the error of the correction for the cell's size.", "The level (+1/0) lies so near the valence-band top that the charge +1 may not be stable. In the study in r²SCAN, the last hole at a charge of +1 is bound hardly more deeply, if at all, than one that traps itself in the perfect crystal, which gains 0.52 eV with its self-interaction avoided. So it may belong or pass to the host, and that charge may not be stable. In the study in r²SCAN, the last electron at a charge of −3 is bound hardly more deeply, if at all, than one that traps itself in the perfect crystal, which gains 0.40 eV with its self-interaction avoided. So it may belong or pass to the host, and that charge may not be stable. HSE06 often makes so wide a gap too narrow, by a few tenths of an eV or, in the widest, by over 2 eV, so levels may lie further from one edge or both than is given, and one just inside the true gap may be missed.", "The remaining notes are on the crystal's structure and ground state.", "Learned potentials relaxed some other structures of this formula and put them higher, and DFT didn't calculate them, so one may still be lower."]}, "run_times": {"this_property": ["Our DFT code, r²SCAN single point (12 atoms, 4×4×4 k-mesh): 5 s on 4 vCPUs (Intel Xeon 6975P-C).", "Our DFT code, HSE06 single point with band energies (12 atoms, 32 k-points, bands at 1 k-point): 18 s on 16 vCPUs (AMD EPYC).", "Our DFT code, r²SCAN single point with band energies (12 atoms, 5×5×5 k-mesh, bands at 4 k-points): 6 s on 4 vCPUs (AMD EPYC).", "Our DFT code, r²SCAN DFPT Γ-point phonons, permittivity and Born charges with their ground state (12 atoms, 4×4×4 k-mesh): 47 s on 16 vCPUs (AMD EPYC).", "pydefect, finite-size charge corrections, 66 runs: 2 to 4 s each on 4 vCPUs, summing to 2.6 min.", "Its runs, timed or not, include those on the perfect crystal, and the semilocal search for the defect's structures."]}}